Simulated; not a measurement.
{"formula": "NbCrGe", "space_group": "Pnma", "property": "magnetic ground state among collinear orders", "method": {"name": "r²SCAN", "program": "dft", "known_error": "On metals of V to Ni other than oxides and halides in our tests, it told rightly whether a magnet has a net moment or is an antiferromagnet in 82 of 96, made strong magnets' net moments 14% too large on average, and gave moments to 13 of 22 that have no magnetic order. Its competing phases and elements may have used any of our builds. Put on one zero, their energies agreed within 0.13 meV per atom in nine of ten, but about one magnetic run in fifty ended in another state."}, "notes": ["The moments are spins alone, and a site's is that within a sphere whose radius is about 0.4 of its atom's shortest bond.", "Plain r²SCAN's moments in the antiferromagnetic metals that we tested were about right where the measured ones are large, but 1 to 2 μB too high where those are about 2 μB or less. Plain r²SCAN also gives moments, small or large, to many metals that have no magnetic order.", "r²SCAN's large moments on Cr made several metals' volumes over 5% too large in our tests."], "caution": "Some of these results are doubtful; see the notes after them.", "values": {"magnetic_order": "antiferromagnetic", "kind_of_order_is_decided_in_this_method": true, "net_moment_μB_per_formula_unit": 0.0, "site_moments_μB": {"Nb": [0.26, -0.26], "Cr": [2.7, -2.7]}, "list_of_orders": [{"order": "the ground state's order (spins opposed in all of the Cr–Cr pairs at 2.70 Å and none at 4.40 Å)", "energy_meV_per_magnetic_atom": -280}, {"order": "spins opposed in all of the Cr–Cr pairs at 2.70 Å and half at 4.40 Å", "energy_meV_per_magnetic_atom": -167}, {"order": "spins opposed in all of the Cr–Cr pairs at 2.70 Å and all at 4.40 Å", "energy_meV_per_magnetic_atom": -134}, {"order": "spins opposed in none of the Cr–Cr pairs at 2.70 Å and half at 4.40 Å", "energy_meV_per_magnetic_atom": -19.3}, {"order": "parallel spins", "energy_meV_per_magnetic_atom": 0}]}, "structure": {"cell": {"a": 6.4, "b": 3.755, "c": 7.74}, "sites": [["Nb", "4c", 0.0358, 0.25, 0.1738], ["Cr", "4c", 0.1364, 0.25, 0.5553], ["Ge", "4c", 0.2551, 0.25, 0.8641]], "relaxed_in": "r²SCAN", "starting_structure": "a calculated one from the Alexandria database"}, "ground_state": {"method": "r²SCAN", "program": "dft", "energy_above_hull_meV_per_atom": 0}, "notes_on_the_results": {"notes": ["By their coarse meshes of k-points, the list's energies can be several meV off.", "Spins are opposed in all of the Cr–Cr pairs at 2.70 Å and in none at 3.76 Å. The spins form alternating (010) layers, 1.9 Å apart.", "This is the lowest state found from 24 collinear starts. The list's distances and energies, per Cr, are from rougher runs with fewer k-points, on one structure close to the final one. With the two compared states relaxed and with the full k-points, this state lies 244 meV per Cr below parallel spins. The list leaves out further states, from +62 up."]}}